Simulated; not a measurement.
{"formula": "Ta2FePtSn2", "space_group": "I-42d", "property": "point defect", "of": {"defect": "Pt vacancy"}, "method": {"name": "HSE06 supercell at one k-point, with the atoms held where r²SCAN left them after a search in PBEsol, and corrected for its size", "program": "VASP 6.6.1, with our DFT code for the band gap and the permittivities, and pydefect 0.10.1 for the correction"}, "notes": ["Charges from +2 to −4 were calculated, in a supercell of 60 atoms whose images lie 11.4 Å apart. There, at one mean-value k-point, away from Γ, VASP relaxed 15 defect structures with PBEsol, and then, with r²SCAN, the best at each charge that the defect held. A relaxation stops, often at its first step in the second functional, once it is predicted to gain under 4 meV more in the first or 8 meV in the second, and that gain is counted. One that runs out of steps may have up to 50 meV left. The size correction (after Kumagai and Oba) uses a static permittivity of 31 to 32 by axis.", "The remaining notes are on the crystal's structure and ground state.", "r²SCAN puts the magnetic metals Cr, Fe and Co too low in energy beside many of their compounds, so one that has been made can seem unstable, most of all where that element is among its competing phases.", "In an intermetallic compound, boride, carbide or silicide of a transition metal, the gap in r²SCAN can be too wide as well as too narrow."], "caution": "Some of these results are doubtful; see the notes after them.", "structure": {"cell": {"a": 6.107, "c": 12.094}, "sites": [["Ta", "8d", 0.2348, 0.25, 0.125], ["Fe", "4a", 0, 0, 0], ["Pt", "4b", 0, 0, 0.5], ["Sn", "8d", 0.7638, 0.25, 0.125]], "relaxed_in": "r²SCAN", "starting_structure": "a calculated one from the Open Quantum Materials Database"}, "values": {"stable_charges": null, "transition_levels": null}, "ground_state": {"method": "r²SCAN", "program": "our DFT code", "energy_above_hull_meV_per_atom": 9, "magnetic_order": "none"}, "notes_on_the_results": {"notes": ["VASP then ran HSE06 on six of the defect's structures and on the perfect cell, with the atoms held. Those are the states that were stable in r²SCAN or might become so, and the hybrid hasn't tested any other charge. The valence-band top is the perfect cell's highest level, moved by r²SCAN's step from its k-point to the true top, and the gap of 1.4 eV is HSE06's by our DFT code. These values leave out spin–orbit coupling, which narrows the ground state's gap by 0.05 eV.", "Its levels in HSE06 aren't settled, since not every run finished soundly.", "Counting from the valence-band top, the study from r²SCAN's energies, in the same gap, has (0/−2) at 1.21 eV. Not all of that study's levels are settled.", "These further numbers aren't settled. By HSE06's own states, at +2, 0, −1, −2 and −4, (−1/−2) lies 0.34 eV below the conduction-band bottom. The energy of so spread an electron depends on the cell. At its one k-point, the perfect crystal's lowest empty level lies 0.24 eV above the conduction-band bottom, and the electron gains up to 0.12 eV by exchange with itself.", "The remaining notes are on the crystal's structure and ground state.", "The crystal lies 9 meV per atom above another structure of this formula, one from our own calculations in space group R3m."], "on_the_method": {"known_error": "This sort of defect wasn't checked systematically, but donors' levels deeper than 0.1 eV were 0.3 eV from measured ones on average, and anion vacancies' 0.5 eV."}}, "run_times": {"this_property": ["Our DFT code, r²SCAN single point (12 atoms, 75 k-points): 12 s on 4 vCPUs (AMD EPYC).", "Our DFT code, HSE06 single point with band energies (12 atoms, 75 k-points, bands at 3 k-points): 88 s on 16 vCPUs (AMD EPYC).", "Our DFT code, r²SCAN single point with band energies (12 atoms, 75 k-points, bands at 4 k-points): 9 s on 4 vCPUs (AMD EPYC).", "Our DFT code, r²SCAN DFPT Γ-point phonons, permittivity and Born charges with their ground state (12 atoms, 5×5×5 k-mesh, further k-points of its own for the field's response): 99 s on 16 vCPUs (AMD EPYC).", "pydefect, finite-size charge corrections, 23 runs: 2 to 3 s each on 4 vCPUs, summing to 48 s.", "Its runs, timed or not, include those on the perfect crystal, and the semilocal search for the defect's structures."]}}